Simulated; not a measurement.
{"property": "formation energy and charge levels of a defect in a 2D semiconductor or insulator", "host": "monolayer SnS₂ (1T)", "formula": "SnS2", "defect": "La on a site of Sn", "symbol": "La_Sn", "series": ["Atoms on a site of Sn, in monolayer SnS₂, with what is put in changing", "Monolayers with La on the site of a cation, with the host changing"], "method": "Plane-wave PAW DFT in our DFT code, on a free-standing monolayer that repeats only in its plane, with no symmetry and no vibrations. r²SCAN+rVV10 made 75 rough relaxations in a cell of 36 sites at one k-point, from different sites, remade bonds, random moves and net spins, and from the lowest neutral shapes among 120 relaxations in a learned potential. The search had no starts from the learned potential PET-MAD. In 3,051 other cases its starts gave a neutral form over 0.1 eV (4% of a typical gap) below the other first starts' in 1.0%, and such a form of another defect in 2.4%. That test covered only neutral states. r²SCAN+rVV10 relaxed the lowest few at each charge in the main cell of 108 sites at Γ, and HSE06, which has no dispersion here, relaxed the lowest few of those, and each charge's shape at the next. r²SCAN+rVV10 also tried HSE06's lowest. rev-vdW-DF2 relaxed only r²SCAN+rVV10's lowest, or failing that HSE06's. Each of these three functionals has its own lattice, which is held. Forces were brought under 0.025 eV/Å. The charges from −2 to +2 were tried. The screened hybrid is a single point on HSE06's structure. It is r²SCAN with a share of exact exchange that follows the sheet's calculated screening, from 13% at short range to 100% at long range. Spin–orbit coupling is only in the values that name it, which are single points with any moment along the normal. Each listed charge's lowest state in the main cell was tested by our DFT code's search for lower electronic states. A charged cell is corrected to a lone defect by our own form of the dielectric-slab correction (after Komsa and others, Phys. Rev. X 4, 031044), with r²SCAN+rVV10's static polarisabilities and the far atoms' potentials.", "lab_check_and_known_error": "This kind missed its lab check for levels, sites and ionisation energies, and passed it for the type of doping. The levels were measured by tunnelling in Mo and W dichalcogenides on substrates, while these sheets are free, and are themselves uncertain by 0.1 to 0.35 eV. With spin–orbit shifts added, HSE06's one-electron levels missed 21 measured depths by 0.30 eV on average (14% of the gap, against a mark of 10%), mostly by being shallower, and ordered 87% of clearly different pairs rightly. Its charge transition levels missed 12 by 0.29 eV (15%), the screened hybrid's by 0.27 (14%), and both ordered only 55% rightly. HSE06 had the measured type of doping in 24 of 26 cases, and the site, shape or spin in 10 of 14, some of them measured on thicker crystals, and two hosts' ionisation energies missed by 3% on average. Before doubtful measurements were set aside those were 25 of 29, 10 of 15 and, for three hosts, 6%. No formation energy was checked against a measurement. In r²SCAN+rVV10, and mostly in Mo and W dichalcogenides, a cell about twice as large moved formation energies and levels by 0.02 eV on average (under 1% of the mean energy or gap), though a shallow carrier's can move by 0.2. In that functional VASP repeated 49 formation energies to 0.02 eV on average (0.7% of their mean size), and 99 levels to under 0.01 eV (0.3% of the gap). In 59 cases from across this kind, a search with three times the starts found an HSE06 state that was over 0.1 eV lower (4% of a typical gap) at 10 of 195 charges, by up to 0.85 eV, though at none in a Mo or W dichalcogenide.", "definitions": "A defect counts as named while its guests stay near their sites and no other atom leaves its own by most of a bond. Other defects of the same atoms, such as swaps, weren't searched in full. Charge transition levels are thermodynamic, between the lowest shapes and spins found at each charge, and include the weakly screened energy of charging a sheet in vacuum. Of the band gaps, only the screened hybrid's and G₀W₀'s have that energy too, so a level just beyond another method's edge (a negative depth) can be inside a free sheet's gap. The screened hybrid's depths can be a few tenths of an eV too large, as its gap is mostly wider than G₀W₀'s and lacks spin–orbit coupling. A substrate or a dielectric would narrow the gap, and make donors and acceptors shallower. A carrier spreads over the cell if its mean weight on the outer half of the atoms is over 60% of that on all. A charge that is only such a carrier isn't counted, and a method that doesn't hold a charge has no value for its levels. A defect that is positive at mid-gap acts as a donor, and one that is negative as an acceptor, while a neutral one may still be a deep trap. There two charges are given where a level lies within 0.1 eV, and a neutral defect's spread carrier counts as given up. The screening length is 2π times the in-plane polarisability. One-electron levels are Kohn–Sham eigenvalues above that method's valence band, aligned by the far atoms with no charge correction. They're among the ten bands on either side of the last filled one, less those that spread over the cell. Without spin or spin–orbit coupling each holds two electrons. HSE06's solid reservoirs have r²SCAN+rVV10's cells, which are scaled to its own minimum unless they hold layers, chains or molecules. In a limit that is rich in one of the host's elements, the monolayer sets the other's, and no further compound is considered. A method in which the monolayer is unstable against its elements has no such limits. Heights count from the bent sheet, and nearest atoms are in Å from the defect's middle, with z along the normal. Moments are Hirshfeld's. A small v is a vacancy.", "notes": ["La_Sn(+2) is counted, in r²SCAN+rVV10 and the runs that start from it, with another shape. There: One La lies 0.99 Å along the normal and 0.07 Å sideways from a site of Sn, with 6 S at 2.76 (×2), 2.78, 2.96 and 2.98 (×2) Å and 6 Sn at 3.87 (×2), 3.90 (×2) and 3.95 (×2) Å. Of the host's atoms, these have drawn together: S–S from 3.66 to 2.05 Å. Of the host's atoms, these have drawn apart: S–Sn from 2.57 to 3.62 Å (×2). The sheet bends by 0.4 Å across the cell.", "La_Sn(0) is counted, in r²SCAN+rVV10 and the runs that start from it, with another shape. There: One La lies 0.78 Å along the normal from a site of Sn, with 6 S at 2.76 (×2), 2.78, 2.95 (×2) and 2.98 Å and 6 Sn at 3.76 (×2) and 3.79 (×4) Å. The sheet bends by 0.3 Å across the cell.", "At the charge -2, r²SCAN+rVV10 didn't hold a further electron at the defect."], "host_values": {"lattice_constants_Å": {"HSE06": [3.66], "r²SCAN+rVV10": [3.655], "rev-vdW-DF2": [3.683]}, "bonds_in_HSE06_Å": {"Sn–S": [2.56]}, "band_gap_eV": {"HSE06": 2.52, "screened hybrid": 3.58, "r²SCAN+rVV10": 1.95, "rev-vdW-DF2": 1.48, "r²SCAN+rVV10 with spin–orbit coupling": 1.96, "G₀W₀ from r²SCAN, on HSE06's structure": 3.38}, "valence_band_from_the_vacuum_eV": {"HSE06": -7.44, "screened hybrid": -8.03, "r²SCAN+rVV10": -7.11, "rev-vdW-DF2": -6.95, "r²SCAN+rVV10 with spin–orbit coupling": -7.11}, "static_screening_length_in_r²SCAN+rVV10_Å": 46.2, "carriers_trapped_by_the_perfect_sheet": {"about": "In the same cells and methods, the sheet with no defect was searched for a pair of holes or of electrons that traps itself, from joined atoms and broken bonds, and in HSE06 for a single carrier, from a few distortions. A positive depth means that they are lower trapped than in the band, and a negative one that the state is metastable. No barrier to trapping was calculated, and none of this was checked against a measurement.", "states": [{"carriers": "two holes", "structure_in_HSE06": "Of the host's atoms, these have drawn together: S–S from 3.66 to 2.11 Å. Of the host's atoms, these have drawn apart: S–Sn from 2.56 to 3.73 Å and S–Sn from 2.56 to 3.74 Å. The sheet bends by 0.2 Å across the cell.", "transition": "(+2/0)", "above_the_valence_band_eV": {"HSE06": 0.08, "screened hybrid": 0.51, "r²SCAN+rVV10": -0.37}}]}, "formation_energy_eV_per_formula_unit": {"HSE06": -1.36, "r²SCAN+rVV10": -1.38, "rev-vdW-DF2": -1.11}}, "formation_energy_when_neutral_eV": {"caution": "Some of these results are doubtful; see the notes after them.", "from double-hcp La and α-Sn": {"HSE06": -2.08, "r²SCAN+rVV10": -2.08, "rev-vdW-DF2": -2.14}, "on the two limits": "They are lower bounds, since a guest's own compounds with the host's elements may form first, which can raise them by several eV.", "Sn-rich, with La from double-hcp La": {"HSE06": -2.08, "r²SCAN+rVV10": -2.08, "rev-vdW-DF2": -2.14}, "S-rich, with La from double-hcp La": {"HSE06": -3.44, "r²SCAN+rVV10": -3.46, "rev-vdW-DF2": -3.25}, "notes_on_the_results": {"caution": ["At the charge 0, r²SCAN+rVV10 has another shape or spin than HSE06, and rev-vdW-DF2 starts from that."]}}, "charge_with_the_Fermi_level_at_mid_gap": {"HSE06": "-1", "screened hybrid": "-1", "r²SCAN+rVV10": "-1", "rev-vdW-DF2": "-1"}, "charges_stable_within_the_gap": {"HSE06": [1, -1], "screened hybrid": [1, -1]}, "charge_transition_levels": [{"transition": "(+2/+1)", "from_the_vacuum_eV": {"HSE06": -8.05, "screened hybrid": -8.14, "r²SCAN+rVV10": -7.91, "r²SCAN+rVV10 with spin–orbit coupling": -7.9}, "above_the_valence_band_eV": {"HSE06": -0.61, "screened hybrid": -0.12, "r²SCAN+rVV10": -0.79, "r²SCAN+rVV10 with spin–orbit coupling": -0.79}, "below_the_conduction_band_eV": {"HSE06": 3.13, "screened hybrid": 3.7, "r²SCAN+rVV10": 2.75, "r²SCAN+rVV10 with spin–orbit coupling": 2.75}, "notes_on_the_results": {"caution": ["In HSE06 and the screened hybrid the perfect sheet's own level for trapped holes is deeper than this one or within 0.2 eV of it, so in this step the defect holds them little better, if at all. At the charge +2, r²SCAN+rVV10 has another shape or spin than HSE06, and rev-vdW-DF2 starts from that."]}}, {"transition": "(+1/0)", "from_the_vacuum_eV": {"HSE06": -5.85, "screened hybrid": -6.06, "r²SCAN+rVV10": -6.2, "rev-vdW-DF2": -6.17, "r²SCAN+rVV10 with spin–orbit coupling": -6.2}, "above_the_valence_band_eV": {"HSE06": 1.59, "screened hybrid": 1.96, "r²SCAN+rVV10": 0.92, "rev-vdW-DF2": 0.77, "r²SCAN+rVV10 with spin–orbit coupling": 0.91}, "below_the_conduction_band_eV": {"HSE06": 0.93, "screened hybrid": 1.62, "r²SCAN+rVV10": 1.04, "rev-vdW-DF2": 0.71, "r²SCAN+rVV10 with spin–orbit coupling": 1.04}, "notes_on_the_results": {"caution": ["At the charge 0, r²SCAN+rVV10 has another shape or spin than HSE06, and rev-vdW-DF2 starts from that. In HSE06 the charge 0 is never the lowest (negative U)."]}}, {"transition": "(0/-1)", "from_the_vacuum_eV": {"HSE06": -6.8, "screened hybrid": -6.88, "r²SCAN+rVV10": -6.68, "rev-vdW-DF2": -6.54, "r²SCAN+rVV10 with spin–orbit coupling": -6.67}, "above_the_valence_band_eV": {"HSE06": 0.64, "screened hybrid": 1.14, "r²SCAN+rVV10": 0.44, "rev-vdW-DF2": 0.41, "r²SCAN+rVV10 with spin–orbit coupling": 0.44}, "below_the_conduction_band_eV": {"HSE06": 1.89, "screened hybrid": 2.44, "r²SCAN+rVV10": 1.52, "rev-vdW-DF2": 1.08, "r²SCAN+rVV10 with spin–orbit coupling": 1.52}, "notes_on_the_results": {"caution": ["At the charge 0, r²SCAN+rVV10 has another shape or spin than HSE06, and rev-vdW-DF2 starts from that. In HSE06 the charge 0 is never the lowest (negative U)."]}}, {"transition": "(+1/-1)", "from_the_vacuum_eV": {"HSE06": -6.33, "screened hybrid": -6.47, "r²SCAN+rVV10": -6.44, "rev-vdW-DF2": -6.36, "r²SCAN+rVV10 with spin–orbit coupling": -6.44}, "above_the_valence_band_eV": {"HSE06": 1.11, "screened hybrid": 1.55, "r²SCAN+rVV10": 0.68, "rev-vdW-DF2": 0.59, "r²SCAN+rVV10 with spin–orbit coupling": 0.67}, "below_the_conduction_band_eV": {"HSE06": 1.41, "screened hybrid": 2.03, "r²SCAN+rVV10": 1.28, "rev-vdW-DF2": 0.89, "r²SCAN+rVV10 with spin–orbit coupling": 1.28}}], "agreement_of_the_methods": "HSE06, r²SCAN+rVV10 and rev-vdW-DF2 agree on the sign of the formation energy from the elements, and span 0.06 eV, or 3% of the largest. HSE06, screened hybrid, r²SCAN+rVV10 and rev-vdW-DF2 agree on its charge at mid-gap. From the vacuum, the 3 functionals' (+2/+1) levels span 0.23 eV, or 9% of HSE06's gap. From the vacuum, the 4 functionals' (+1/0) levels span 0.35 eV, or 14% of HSE06's gap. From the vacuum, the 4 functionals' (0/-1) levels span 0.34 eV, or 13% of HSE06's gap. From the vacuum, the 4 functionals' (+1/-1) levels span 0.14 eV, or 6% of HSE06's gap.", "states": [{"charge": 2, "method": "HSE06", "net_spin_μB": 1, "structure": "One S lies 0.33 Å beyond the sheet's outer plane of atoms, with 1 S at 2.02 Å and 1 La at 2.91 Å. One La lies 0.95 Å along the normal and 0.09 Å sideways from a site of Sn, with 6 S at 2.73, 2.76 (×2), 2.91, 2.94 and 3.05 Å and 6 Sn at 3.81, 3.88 (×2), 3.89 and 4.08 (×2) Å. A site of S is empty, and around it Sn–Sn is 4.21 Å, against 3.66 Å in the perfect sheet. Those two sites are 2.56 Å apart. Of the host's atoms, these have drawn apart: S–Sn from 2.56 to 3.17 Å. The sheet bends by 0.4 Å across the cell.", "largest_moments_μB": ["S 0.46", "S 0.21", "S 0.06", "S 0.06"], "Bader_charges_e": ["S -0.22", "La +1.92"], "one_electron_levels_in_the_gap_eV": {"HSE06": ["0.11: up, filled, 93% on S, 7% on Sn", "1.37: down, empty, 88% on S, 11% on Sn"], "r²SCAN+rVV10 with spin–orbit coupling": ["0.12: empty"]}, "charge_correction_eV": 2.47, "nearest_atoms": ["S 0.00 0.34 1.41", "La -0.95 0.39 -1.34", "S -0.70 2.21 1.10", "S -2.61 -0.67 0.84", "S -3.22 1.66 -2.14", "S -0.87 -2.27 -2.05", "S 1.43 1.65 -1.97", "Sn 3.03 0.49 -0.45", "Sn 0.92 -3.15 -0.56", "S 2.81 2.38 1.20", "S 2.65 -3.82 1.21", "S 4.48 -0.68 1.25", "S -0.82 -3.79 1.12", "S 2.69 -1.72 -1.61", "Sn -2.74 -2.90 -0.36", "Sn -4.64 0.35 -0.41", "Sn 1.09 3.54 -0.30", "Sn -2.96 3.62 -0.60"], "next_states_found": [{"higher_by_eV": {"HSE06": 0.01}, "net_spin_μB": 1, "structure": "One La lies 0.73 Å along the normal from a site of Sn, with 6 S at 2.73 (×2), 2.78, 2.88 and 3.06 (×2) Å and 6 Sn at 3.79 (×2), 3.92 (×2) and 3.95 (×2) Å. Of the host's atoms, these have drawn together: S–S from 3.66 to 1.97 Å. Of the host's atoms, these have drawn apart: S–Sn from 2.56 to 3.87 Å and S–Sn from 2.56 to 3.89 Å. The sheet bends by 0.3 Å across the cell."}]}, {"charge": 1, "method": "HSE06", "net_spin_μB": 0, "structure": "One La lies 0.93 Å along the normal and 0.07 Å sideways from a site of Sn, with 6 S at 2.77 (×3), 2.93 (×2) and 2.96 Å and 6 Sn at 3.87 (×4) and 3.95 (×2) Å. Of the host's atoms, these have drawn together: S–S from 3.66 to 2.06 Å. Of the host's atoms, these have drawn apart: S–Sn from 2.56 to 3.63 Å (×2). The sheet bends by 0.4 Å across the cell.", "Bader_charges_e": ["La +1.93"], "one_electron_levels_in_the_gap_eV": {"HSE06": ["0.10: filled, 92% on S, 8% on Sn"], "r²SCAN+rVV10 with spin–orbit coupling": ["0.09 (×2): filled"]}, "charge_correction_eV": 0.63, "nearest_atoms": ["La 0.00 0.00 -1.25", "S 1.52 -0.31 1.24", "S 0.49 1.47 1.24", "S -1.83 -1.06 0.83", "S -0.05 -2.64 -2.07", "S -2.31 1.28 -2.06", "S 2.34 1.35 -1.89", "Sn -3.76 -0.07 -0.38", "Sn -1.94 -3.22 -0.39", "Sn 3.71 0.14 -0.14", "Sn 1.98 3.14 -0.14", "Sn -2.14 3.24 -0.53", "Sn 1.74 -3.48 -0.54"], "next_states_found": [{"higher_by_eV": {"HSE06": 0.37}, "net_spin_μB": 0, "structure": "One La lies 0.83 Å along the normal and 0.14 Å sideways from a site of Sn, with 6 S at 2.76 (×2), 2.92 (×2), 2.97 and 2.99 Å and 6 Sn at 3.80, 3.82 (×3), 3.84 and 3.90 Å. Of the host's atoms, these have drawn together: S–S from 3.66 to 2.07 Å. Of the host's atoms, these have drawn apart: S–Sn from 2.56 to 3.17 Å and S–Sn from 2.56 to 3.85 Å. The sheet bends by 0.3 Å across the cell."}, {"higher_by_eV": {"HSE06": 1.67}, "net_spin_μB": 2, "structure": "One La lies 1.17 Å along the normal from a site of Sn, with 6 S at 2.77 (×3), 2.95 (×2) and 2.99 Å and 6 Sn at 3.88 (×2), 3.90 (×2) and 3.98 (×2) Å. Around a taken site of Sn, S–S has closed from 3.66 to 3.04 Å. The sheet bends by 0.4 Å across the cell."}]}, {"charge": 0, "method": "HSE06", "net_spin_μB": 1, "structure": "One La lies 0.83 Å along the normal from a site of Sn, with 6 S at 2.75, 2.79 (×2), 2.94 (×2) and 2.99 Å and 6 Sn at 3.77 (×2), 3.82 (×2) and 3.89 (×2) Å. The sheet bends by 0.3 Å across the cell.", "largest_moments_μB": ["S 0.47", "S 0.42"], "Bader_charges_e": ["La +1.95"], "one_electron_levels_in_the_gap_eV": {"HSE06": ["1.08: down, empty, 94% on S, 6% on Sn"], "r²SCAN+rVV10 with spin–orbit coupling": ["0.15: empty"]}, "nearest_atoms": ["La 0.00 0.00 1.14", "S -0.04 -2.04 -0.98", "S 1.75 1.05 -0.98", "S -1.91 1.10 -0.87", "S 2.27 -1.31 1.97", "S 0.01 2.67 1.94", "S -2.31 -1.34 1.94", "Sn 1.83 -3.18 0.27", "Sn 3.67 0.00 0.27", "Sn -1.84 -3.24 0.28", "Sn 1.88 3.21 0.27", "Sn -3.79 -0.19 0.27", "Sn -1.74 3.37 0.27"], "next_states_found": [{"higher_by_eV": {"HSE06": 0.01}, "net_spin_μB": 1, "structure": "One La lies 0.71 Å along the normal and 0.11 Å sideways from a site of Sn, with 6 S at 2.77 (×2), 2.86, 2.91 (×2) and 2.95 Å and 6 Sn at 3.73, 3.76 (×2), 3.78, 3.80 and 3.82 Å. The sheet bends by 0.2 Å across the cell."}, {"higher_by_eV": {"HSE06": 0.06}, "net_spin_μB": 1, "structure": "One La lies 0.95 Å along the normal from a site of Sn, with 6 S at 2.75 (×2), 2.78 and 2.95 (×3) Å and 6 Sn at 3.81 (×4) and 3.85 (×2) Å. Around a taken site of Sn, S–S has closed from 3.66 to 3.18 Å. The sheet bends by 0.4 Å across the cell."}]}, {"charge": -1, "method": "HSE06", "net_spin_μB": 0, "structure": "One La lies 0.59 Å along the normal from a site of Sn, with 6 S at 2.78 (×3) and 2.92 (×3) Å and 6 Sn at 3.74 Å. The sheet bends by 0.2 Å across the cell.", "Bader_charges_e": ["La +1.95"], "one_electron_levels_in_the_gap_eV": {"HSE06": [], "r²SCAN+rVV10 with spin–orbit coupling": ["0.12 (×4): filled"]}, "charge_correction_eV": 0.58, "nearest_atoms": ["La 0.00 0.00 0.77", "S -1.87 1.08 -1.19", "S 1.87 1.08 -1.20", "S 0.00 -2.16 -1.19", "S 2.24 -1.29 1.81", "S 0.00 2.58 1.81", "S -2.24 -1.29 1.81", "Sn -1.85 3.19 0.15", "Sn -3.69 0.00 0.16", "Sn 1.84 3.19 0.15", "Sn -1.84 -3.19 0.15", "Sn 3.69 0.00 0.15", "Sn 1.84 -3.19 0.15"]}], "lowest_neutral_shapes_of_the_search": [{"method": "r²SCAN+rVV10, roughly, in the small cell", "above_the_lowest_eV": 0.0, "net_spin_μB": 1, "structure": "One La lies 0.25 Å along the normal from a site of Sn, with 6 S at 2.80 (×3) and 2.86 (×3) Å and 6 Sn at 3.69 (×2) and 3.71 (×4) Å."}, {"method": "r²SCAN+rVV10, roughly, in the small cell", "above_the_lowest_eV": 0.07, "net_spin_μB": 1, "structure": "One La lies 0.69 Å along the normal and 0.10 Å sideways from a site of Sn, with 6 S at 2.77, 2.79, 2.81, 2.91 and 2.94 (×2) Å and 6 Sn at 3.74 (×4), 3.79 and 3.81 Å."}], "run_times": ["r²SCAN+rVV10 single point in our DFT code (36 atoms): 12 s on 4 vCPUs (AMD EPYC).", "r²SCAN+rVV10 rough relaxations of the search, up to eight in turn, in our DFT code, 17 runs (36 atoms): 66 to 1,110 s each on 4 vCPUs (AMD EPYC 9755).", "relaxations with a learned potential, and not DFT (36 atoms): 3 s on one shared H100.", "r²SCAN+rVV10 single point in our DFT code, 6 runs (108 atoms): 27 to 144 s each on 16 vCPUs (AMD EPYC, AMD EPYC 9755).", "r²SCAN+rVV10 relaxation in our DFT code, 13 runs (108 atoms): 144 to 484 s each on 16 vCPUs (AMD EPYC 9755).", "HSE06 single point in our DFT code (108 atoms): 14 s on one H100.", "HSE06 relaxation in our DFT code, 16 runs (108 atoms): 13 to 36 s each on one H100.", "HSE06 search for a lower electronic state in our DFT code, 6 runs (108 atoms): 27 to 56 s each on one H100.", "r²SCAN+rVV10 search for a lower electronic state in our DFT code, 5 runs (108 atoms): 190 to 409 s each on 16 vCPUs (AMD EPYC 9755).", "screened hybrid single point in our DFT code (108 atoms): 26 s on one H200.", "screened hybrid single point with a search for a lower electronic state in our DFT code, 4 runs (108 atoms): 33 to 79 s each on one H100.", "rev-vdW-DF2 single point in our DFT code (108 atoms): 23 s on 16 vCPUs (AMD EPYC).", "rev-vdW-DF2 relaxation with a search for a lower electronic state in our DFT code, 4 runs (108 atoms): 115 to 290 s each on 16 vCPUs (AMD EPYC 9755).", "r²SCAN+rVV10 spin–orbit single point in our DFT code (108 atoms): 13 s on one H200.", "r²SCAN+rVV10 spin–orbit single point with a search for a lower electronic state in our DFT code, 4 runs (108 atoms): 15 to 27 s each on one H100."]}